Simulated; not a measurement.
{"formula": "Rb2HgF6", "space_group": "Fm-3m", "property": "orbital make-up of the electronic states", "method": {"name": "r²SCAN, with Löwdin's projections of the states", "program": "our DFT code", "known_error": "In our tests on 61 crystals, our DFT code and VASP agreed within 0.05 eV on a centre and 1 point on a share nine times in ten, but another choice of orbitals often changes a share by 10 to 60% of itself, and typically moves a centre by 0.1 eV, or by 0.3 for an early metal's d and 0.7 for a metal's p."}, "notes": ["Our DFT code projects the states on free atoms' orbitals, made orthogonal by Löwdin's method, and our own script averages over energy, so counts and shares are approximate.", "A shell's centre is the mean energy of the middle 80% of its filled states, over all its element's atoms, and its marks are the means around their 10% and 90% points. Its count includes its share of the bonds, so a formally empty shell has one too.", "What a shell has below the lowest energy that is counted, as in the 2s bands of N, O and F, is left out, so its count can be short.", "Energies are from the valence-band top, and states are counted down to −12 eV, or −17 for Rb 4p and Hg 5d. A shell may have gaps between its marks, so its centre is a mean and needn't be a level. Weight in a distant band can pull a mark far out, and the centre too.", "The shares of the highest filled and the lowest empty state are means over any states that are degenerate with them. Those within 0.3 eV can differ, since a flatter band nearby can outweigh that state.", "The rest of the states lies in shells that aren't named, such as most elements' outer s, or in no orbital, as between the atoms. Most metals' empty p shells aren't projected on, so their neighbours' counts and shares take in part of that weight.", "These states are calculated without spin–orbit coupling, which would split Hg 5d and Rb 4p.", "The remaining notes are on the crystal's structure and ground state.", "r²SCAN can choose the wrong magnetic order, or give one to a crystal that really has none."], "values": {"filled_shells": {"Rb 4p": {"electrons_per_atom": 6.0, "centre_eV": -7.41, "lower_mark_eV": -7.5, "upper_mark_eV": -7.1}, "Hg 5d": {"electrons_per_atom": 9.3, "centre_eV": -5.75, "lower_mark_eV": -6.9, "upper_mark_eV": -2.1}, "F 2p": {"electrons_per_atom": 5.6, "centre_eV": -1.87, "lower_mark_eV": -4.4, "upper_mark_eV": -1.1}}, "shares_within_0.3_eV_of_the_valence_band_top_percent": {"F 2p": 71, "Hg 5d": 28, "the rest": 1}, "shares_within_0.3_eV_of_the_conduction_band_bottom_percent": {"F 2p": 71, "Hg 5d": 28, "the rest": 1}, "shares_of_the_highest_filled_state_percent": {"F 2p": 72, "Hg 5d": 27, "the rest": 1}, "shares_of_the_lowest_empty_state_percent": {"F 2p": 70, "Hg 5d": 29, "the rest": 1}}, "structure": {"cell": {"a": 8.693}, "sites": [["Rb", "8c", 0.25, 0.25, 0.25], ["Hg", "4a", 0, 0, 0], ["F", "24e", 0.2384, 0, 0]], "relaxed_in": "r²SCAN", "starting_structure": "a calculated one, made by putting other elements into a structure from the Materials Project or the Crystallography Open Database and relaxing it with the learned potential PET-OMat"}, "ground_state": {"method": "r²SCAN", "program": "our DFT code", "energy_above_hull_meV_per_atom": 22, "magnetic_order": "antiferromagnetic"}, "notes_on_the_results": {"notes": ["The highest energy at which Rb 4p holds most of the states is −7.23 eV, and the next band begins 0.20 eV above that.", "The remaining notes are on the crystal's structure and ground state.", "The crystal lies 22 meV per atom above another structure of this formula, one from OQMD in space group P-3m1.", "At its size, the gap in r²SCAN is typically 20 to 40% too narrow, by our tests, and can be under half the real one."]}, "run_times": {"this_property": ["Our DFT code, r²SCAN single point with density of states (18 atoms, 48 k-points, 567-point k-mesh for the density of states, spin-polarised): 45 s on 16 vCPUs (Intel Xeon)."]}}